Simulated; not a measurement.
{"material": "amorphous SiO₂/largely crystalline HfO₂ with an oxide layer of 50% Nd and 50% U, at 3.6×10¹⁴ cations/cm²", "family": "thinner and thicker dipole layers between amorphous silica and largely crystalline hafnia", "design": {"dopant": "U", "codopant": "Nd", "share": 50, "cations": 4}, "added_cations_1e14_per_cm2": {"Nd": 1.81, "U": 1.81}, "method": "Learned potentials made this structure. NEP89 quenched the two films, and PET-MAD relaxed them, and then, with every mass set to 25 u, melted the middle of the stack at 5000 K, held it at 3200 K for 4.5 ps, cooled it to 1400 K in 9 ps and then to 100 K, and relaxed it. r²SCAN in our DFT code at 500 eV (PAW, Γ point, dipole correction) then relaxed it for up to 12 steps, towards 0.12 eV/Å. Atoms tagged 0 stayed where the potentials put them, and those tagged 2 moved as one body. The undoped stacks' and crystalline oxides' values were calculated beforehand in our DFT code, with the same PAW files. A threshold shift is the vacuum step of a blank, which is the same stack with a layer of HfO₂, less this stack's. The learned potential is poor for open 4f shells, so it melted La in place of Nd, and only the DFT relaxation tells the two apart. There Nd is trivalent, with its 4f electrons held in the core, so their levels are left out of the gap. The blank's layer has as many cations as this one. What HSE06 adds to the blank is taken from a blank with eight. No cell was tested for whether bonds still join the silica to the hafnia.", "check_against_measurements": "At this dose the method failed its check. With La, Al and Y, mean shifts from the blank were 0.165 V off, where predicting no shift gives 0.166, though the three came out in the measured order. From the stack with no layer, which wasn't the check's zero, they were 0.05 V off. The measured values were interpolated or scaled from other doses, and the other elements and quantities are unchecked at this one. No measured shift was compared for Nd. No measured shift was compared for U.", "limits": "There is no silicon channel, gate metal or fixed charge, and the layer was put at the interface by hand. The potentials have no explicit long-range electrostatics. PET-MAD's energies favour large dipoles more than r²SCAN's do, so it probably exaggerates differences between layers. The slab's free faces can set its gap. The melt's height is fixed by an assumed volume for each oxide, which the added thickness mostly repeats.", "note": "This is one small glass. Its step scatters from glass to glass by 0.6 to 1.2 V, depending on the layer, so only the mean of many is a prediction. A state's shares are as our DFT code divides it among the atoms, and another division would give other shares.", "caution": "Some of these results are doubtful; see the notes after them.", "zero_of_the_shifts": "The blank only adds HfO₂ to HfO₂, which should shift nothing, yet its vacuum step lies 0.21 ± 0.05 V from that of the stack with no layer, for an unknown cause. So the zero of these shifts is unsure by about that much, and those from the blank were mostly more negative than the measured ones.", "threshold_shift_of_all_cells_V": {"mean": -0.228, "standard_error": 0.063, "cells": 125, "mean_from_the_stack_with_no_layer": -0.016}, "r2SCAN": {"vacuum_step_hafnia_less_silica_eV": -2.099, "slab_gap_eV": 1.484, "highest_filled_state_shares": {"O": 0.95, "Si": 0.04, "Hf": 0.0, "Nd": 0.01, "U": 0.01}, "lowest_empty_state_shares": {"O": 0.11, "Si": 0.0, "Hf": 0.0, "Nd": 0.0, "U": 0.89}, "threshold_shift_V": 0.18, "largest_force_left_eV_per_angstrom": 0.083, "dopants": {"Nd": {"effective_coordination_number": 6.19, "oxygen_bond_angstrom": 2.454, "share_of_its_oxygens_on_Si": 0.5, "share_of_its_oxygens_on_Hf": 0.64}, "U": {"effective_coordination_number": 5.65, "oxygen_bond_angstrom": 2.08, "share_of_its_oxygens_on_Si": 0.45, "share_of_its_oxygens_on_Hf": 0.55}}, "Si_O_Si_bridges": 42, "oxygens_on_one_Si": 12, "O_O_bonds": 0}, "structure_from_the_learned_potentials": {"cell_angstrom": [10.5, 10.5, 28.0], "elements": "O O O O O O O O Si O Si O O O Si O Si O O Si O Si O O Si Si Si O O O Si O O O Si O Si O O O Si O O O O O O O O Si Si Si Si O Si O O O O Si O O Si O Si O Si O O O Si Si Hf O O Hf Hf O O O O Hf O O O O O Hf O Hf O O O O Hf O O Hf O Hf O Hf O O O O O O Hf O O O O Hf Hf Hf O Hf O O Hf O O O Hf O Hf O O O Hf Hf O O Hf O Hf O O O Hf O Hf O O O O O O O O Nd O U U Nd O", "tags": "0010101011011011001010000001111001010101011010001010001011110011101010112121222212122121111211212112121222112222121121221121221221221121111212111111111111111", "positions_angstrom": [[5.346, 7.885, 5.803], [6.791, 5.822, 6.204], [8.729, 2.002, 10.552], [0.037, 2.566, 7.019], [6.498, 6.15, 12.17], [3.437, 4.273, 8.438], [7.0, 6.314, 16.857], [1.665, 0.792, 6.05], [3.652, 8.162, 11.668], [6.366, 1.046, 10.548], [1.586, 2.216, 6.813], [7.209, 4.87, 10.1], [10.071, 9.556, 12.621], [2.336, 8.826, 7.549], [7.838, 0.798, 9.871], [1.807, 3.473, 10.306], [7.77, 0.373, 6.651], [4.191, 5.452, 6.179], [8.154, 3.934, 12.354], [1.474, 7.513, 8.025], [5.678, 3.508, 11.715], [8.383, 5.905, 6.473], [7.542, 0.557, 8.247], [5.347, 9.317, 7.999], [9.937, 8.491, 6.263], [5.214, 8.133, 9.114], [2.143, 9.734, 6.188], [0.953, 5.572, 11.778], [5.175, 8.546, 12.235], [3.896, 8.185, 10.039], [8.984, 2.508, 12.133], [5.153, 6.782, 8.198], [8.458, 3.424, 8.338], [2.514, 3.857, 12.852], [2.932, 2.97, 9.253], [8.558, 1.37, 13.163], [5.375, 6.476, 6.601], [7.757, 8.56, 12.266], [8.534, 5.994, 8.098], [3.357, 6.799, 12.449], [9.028, 3.075, 6.84], [6.104, 0.279, 14.782], [9.922, 5.084, 9.942], [8.937, 9.77, 6.352], [9.751, 7.543, 10.912], [9.098, 7.178, 5.726], [3.725, 9.862, 5.747], [1.899, 6.135, 7.246], [8.67, 9.945, 10.288], [8.52, 4.809, 9.208], [6.472, 7.731, 11.709], [2.922, 4.879, 7.007], [5.168, 9.394, 6.371], [10.449, 7.977, 7.717], [4.673, 0.502, 14.055], [0.84, 8.941, 5.484], [6.496, 7.939, 10.089], [1.276, 8.163, 14.638], [2.439, 9.206, 11.931], [1.288, 3.968, 11.762], [6.382, 10.398, 5.938], [2.355, 1.893, 8.199], [9.149, 8.934, 11.453], [4.086, 2.223, 10.122], [6.89, 6.614, 15.139], [8.192, 1.866, 6.143], [5.239, 2.001, 11.246], [2.261, 3.598, 6.215], [1.4, 7.022, 9.576], [8.988, 4.465, 5.988], [0.268, 6.348, 10.537], [6.867, 4.616, 11.666], [3.899, 2.613, 22.091], [8.161, 7.435, 14.7], [2.61, 4.366, 22.461], [5.506, 7.971, 17.272], [1.234, 4.365, 20.991], [0.111, 9.616, 20.695], [7.891, 6.108, 20.5], [7.886, 9.61, 20.5], [1.518, 0.867, 18.874], [3.896, 9.613, 22.092], [6.542, 2.618, 16.825], [5.364, 6.114, 20.693], [5.05, 7.863, 22.512], [6.76, 4.442, 18.689], [2.637, 9.614, 20.508], [5.623, 4.513, 16.803], [6.936, 9.593, 16.87], [0.25, 4.329, 17.082], [2.024, 1.276, 13.328], [7.855, 7.862, 22.453], [6.741, 0.846, 18.763], [4.369, 9.579, 16.889], [1.233, 7.866, 20.993], [3.636, 9.763, 14.183], [2.605, 0.864, 22.463], [2.962, 9.682, 18.395], [4.008, 7.909, 18.729], [3.901, 6.113, 22.089], [1.78, 6.279, 16.781], [6.485, 4.365, 20.986], [9.742, 6.062, 16.885], [10.296, 7.866, 22.516], [5.052, 4.364, 22.514], [2.607, 7.866, 22.464], [4.076, 1.077, 18.248], [1.505, 4.376, 18.766], [9.144, 9.613, 22.084], [2.641, 6.117, 20.508], [0.114, 2.616, 20.695], [5.36, 9.616, 20.696], [4.437, 6.244, 16.961], [9.146, 2.614, 22.085], [5.639, 0.723, 16.882], [0.248, 0.784, 17.107], [5.047, 0.865, 22.516], [2.86, 2.622, 18.481], [7.854, 0.866, 22.449], [10.294, 0.864, 22.513], [0.352, 7.845, 17.152], [9.357, 7.849, 18.628], [7.857, 4.367, 22.462], [6.796, 7.886, 18.885], [6.477, 0.865, 20.984], [7.888, 2.622, 20.501], [8.224, 9.583, 18.416], [0.117, 6.116, 20.7], [10.299, 4.363, 22.515], [1.743, 2.412, 16.809], [1.231, 0.865, 20.991], [9.146, 6.112, 22.087], [9.264, 0.847, 18.564], [0.973, 4.175, 15.103], [6.48, 7.865, 20.983], [0.052, 3.023, 12.22], [2.968, 6.117, 18.385], [5.573, 7.614, 15.166], [9.279, 4.303, 18.631], [2.639, 2.611, 20.509], [8.29, 6.083, 18.427], [5.362, 2.616, 20.695], [8.084, 2.61, 18.315], [9.609, 2.609, 16.834], [3.772, 4.174, 15.501], [4.751, 1.213, 12.594], [4.062, 4.182, 18.256], [4.077, 1.567, 15.215], [1.593, 9.594, 16.988], [1.493, 7.806, 18.853], [6.301, 5.105, 14.915], [3.338, 6.539, 14.633], [9.564, 9.528, 16.769], [1.523, 9.874, 13.719], [2.431, 2.89, 14.693], [8.333, 9.892, 14.457], [0.341, 0.484, 15.068]]}, "structure_after_r2SCAN": {"cell_angstrom": [10.5, 10.5, 28.0], "elements": "O O O O O O O O Si O Si O O O Si O Si O O Si O Si O O Si Si Si O O O Si O O O Si O Si O O O Si O O O O O O O O Si Si Si Si O Si O O O O Si O O Si O Si O Si O O O Si Si Hf O O Hf Hf O O O O Hf O O O O O Hf O Hf O O O O Hf O O Hf O Hf O Hf O O O O O O Hf O O O O Hf Hf Hf O Hf O O Hf O O O Hf O Hf O O O Hf Hf O O Hf O Hf O O O Hf O Hf O O O O O O O O Nd O U U Nd O", "tags": "0010101011011011001010000001111001010101011010001010001011110011101010112121222212122121111211212112121222112222121121221121221221221121111212111111111111111", "positions_angstrom": [[5.346, 7.885, 5.803], [6.791, 5.822, 6.204], [8.751, 2.026, 10.556], [0.037, 2.566, 7.019], [6.536, 6.178, 12.183], [3.437, 4.273, 8.438], [7.032, 6.336, 16.718], [1.665, 0.792, 6.05], [3.64, 8.138, 11.638], [6.392, 1.084, 10.529], [1.586, 2.216, 6.813], [7.226, 4.88, 10.122], [10.072, 9.502, 12.632], [2.336, 8.826, 7.549], [7.861, 0.829, 9.855], [1.776, 3.478, 10.27], [7.77, 0.373, 6.651], [4.191, 5.452, 6.179], [8.172, 3.937, 12.375], [1.474, 7.513, 8.025], [5.696, 3.527, 11.721], [8.383, 5.905, 6.473], [7.542, 0.557, 8.247], [5.347, 9.317, 7.999], [9.937, 8.491, 6.263], [5.214, 8.133, 9.114], [2.143, 9.734, 6.188], [0.914, 5.592, 11.77], [5.144, 8.543, 12.222], [3.885, 8.191, 10.023], [9.001, 2.512, 12.138], [5.153, 6.782, 8.198], [8.458, 3.424, 8.338], [2.529, 3.905, 12.764], [2.932, 2.97, 9.253], [8.604, 1.362, 13.16], [5.375, 6.476, 6.601], [7.724, 8.633, 12.246], [8.534, 5.994, 8.098], [3.304, 6.8, 12.415], [9.028, 3.075, 6.84], [6.116, 0.254, 14.665], [9.927, 5.08, 9.93], [8.937, 9.77, 6.352], [9.701, 7.542, 10.892], [9.098, 7.178, 5.726], [3.725, 9.862, 5.747], [1.899, 6.135, 7.246], [8.701, 9.982, 10.283], [8.52, 4.809, 9.208], [6.458, 7.752, 11.706], [2.922, 4.879, 7.007], [5.168, 9.394, 6.371], [10.449, 7.977, 7.717], [4.677, 0.535, 13.988], [0.84, 8.941, 5.484], [6.494, 7.949, 10.091], [1.304, 8.163, 14.712], [2.405, 9.198, 11.893], [1.263, 3.998, 11.708], [6.382, 10.398, 5.938], [2.355, 1.893, 8.199], [9.13, 8.942, 11.431], [4.092, 2.249, 10.117], [6.903, 6.605, 14.996], [8.192, 1.866, 6.143], [5.26, 2.034, 11.213], [2.261, 3.598, 6.215], [1.39, 7.042, 9.585], [8.988, 4.465, 5.988], [0.242, 6.364, 10.518], [6.89, 4.629, 11.684], [3.953, 2.648, 21.94], [8.162, 7.457, 14.586], [2.664, 4.401, 22.31], [5.551, 7.988, 17.132], [1.287, 4.4, 20.84], [0.165, 9.65, 20.543], [7.945, 6.143, 20.349], [7.939, 9.645, 20.349], [1.555, 0.914, 18.733], [3.949, 9.648, 21.94], [6.592, 2.637, 16.697], [5.418, 6.149, 20.542], [5.104, 7.898, 22.361], [6.808, 4.481, 18.542], [2.691, 9.648, 20.357], [5.684, 4.522, 16.689], [6.981, 9.615, 16.713], [0.286, 4.361, 16.939], [2.145, 1.327, 13.22], [7.909, 7.896, 22.301], [6.791, 0.868, 18.617], [4.416, 9.599, 16.765], [1.286, 7.901, 20.842], [3.607, 9.808, 14.123], [2.658, 0.898, 22.311], [3.013, 9.699, 18.258], [4.069, 7.924, 18.587], [3.955, 6.148, 21.938], [1.83, 6.264, 16.631], [6.538, 4.399, 20.835], [9.789, 6.099, 16.732], [10.35, 7.9, 22.365], [5.105, 4.398, 22.362], [2.661, 7.901, 22.313], [4.113, 1.099, 18.122], [1.553, 4.41, 18.627], [9.198, 9.648, 21.932], [2.695, 6.152, 20.356], [0.167, 2.65, 20.544], [5.414, 9.65, 20.545], [4.478, 6.243, 16.841], [9.2, 2.649, 21.933], [5.669, 0.754, 16.754], [0.288, 0.829, 17.007], [5.101, 0.899, 22.364], [2.897, 2.641, 18.336], [7.908, 0.901, 22.298], [10.348, 0.899, 22.362], [0.426, 7.881, 16.925], [9.422, 7.905, 18.43], [7.911, 4.401, 22.31], [6.859, 7.917, 18.732], [6.531, 0.9, 20.832], [7.942, 2.657, 20.349], [8.272, 9.61, 18.258], [0.17, 6.151, 20.549], [10.352, 4.397, 22.364], [1.754, 2.469, 16.678], [1.284, 0.9, 20.84], [9.199, 6.147, 21.935], [9.317, 0.872, 18.445], [0.957, 4.2, 14.963], [6.534, 7.9, 20.832], [0.072, 3.031, 12.231], [3.005, 6.137, 18.246], [5.563, 7.58, 15.027], [9.323, 4.341, 18.476], [2.693, 2.646, 20.358], [8.353, 6.139, 18.271], [5.415, 2.65, 20.544], [8.13, 2.64, 18.17], [9.64, 2.626, 16.699], [3.741, 4.21, 15.298], [4.757, 1.219, 12.531], [4.107, 4.175, 18.085], [4.14, 1.601, 15.167], [1.631, 9.662, 16.873], [1.556, 7.827, 18.669], [6.348, 5.081, 14.8], [3.331, 6.51, 14.606], [9.598, 9.602, 16.57], [1.527, 9.874, 13.637], [2.411, 2.893, 14.544], [8.293, 9.863, 14.399], [0.463, 0.535, 14.924]]}, "notes_on_the_results": {"known_limit": "Where our DFT code holds a lanthanide's 4f shell in the core, it uses pslibrary's PAW files with an added f projector. That projector was set by agreement with VASP, so a repeat in VASP isn't wholly independent. "}, "run_times": ["melt and quench of 2 cells with the learned potential PET-MAD, 64 runs (157 atoms): 1,991 to 5,179 s each on 4 vCPUs (AMD EPYC, Intel Xeon).", "r²SCAN relaxation in our DFT code, 126 runs (157 atoms): 367 to 2,082 s each on 16 vCPUs (AMD EPYC, Intel Xeon).", "HSE06 single point in our DFT code, 4 runs (157 atoms): 545 to 947 s each on 16 vCPUs (AMD EPYC)."]}